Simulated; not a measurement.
{"property": "core-level binding energies and their shifts (XPS)", "surface": "bare NiSi(010), in the setting Pnma, whose b is the shortest axis", "species": "C4F6 (hexafluorobutadiene), after a reaction on the surface. It is split into C4F5 (bonded to the surface's Ni and Si) and F (bonded to the surface's Si). Within the adsorbate 1 C–F bond opened.", "structure_from": "r²SCAN+rVV10 in our DFT code relaxed it, after a search with a learned potential. That search was for the whole adsorbate and met this product on the way, so other products may lie lower, and the barrier to it wasn't calculated. In that functional it lies at -4.71 eV from the clean slab and the free adsorbate.", "series": ["Core levels of the products of the adsorption of the fluorocarbons on bare NiSi(010), in the setting Pnma, whose b is the shortest axis, changing the carbon frame", "Core levels of the products of the adsorption of C4F6 on bare silicides and aluminides, changing the compound"], "slab": "The slab was cut from the bulk crystal, with 5 atomic layers. The lowest 2 are held at the bulk's places. Here its cell has 40 Ni, 40 Si, 6 F and 4 C in all, on 1.13 nm², which makes 0.89 of the added species per nm². This five-layer slab takes a (1×2) distortion of up to 0.5 Å, which is calculated and not a measured one, and an adsorbate can change it. The clean face is metastable, as a rearranged form of a slab of 80 atoms lies about 0.1 eV lower in r²SCAN+rVV10.", "definition": "A binding energy is the energy that takes one electron out of that atom's core shell, with the other electrons relaxed and the nuclei held, as in the main line of an X-ray photoelectron spectrum (XPS). It counts from the Fermi level. For a shift from a gas, the clean face's work function is added. A shift is this line less the other, so that a positive one is a higher binding energy. Its initial-state part is the change in the depth of the shell's Kohn–Sham level without a hole, and its final-state part is the rest, which is negative where the hole is better screened. Satellites, multiplets and vibrations are left out.", "method": "Plane-wave PAW DFT in VASP 6.6.1, in r²SCAN, RPBE and PBEsol, all on that one structure, with a cutoff of 450 eV, real-space projectors, Gaussian smearing of 0.15 eV, a shifted 3×3 mesh, and the Coulomb kernel cut off across the vacuum. The PAW files are Ni, Si_GW, F and C. Each energy is the difference of two self-consistent total energies, with and without the hole (ΔSCF). The hole is spherical and has no spin, and the rest of the core is frozen. The runs have no spin. The electron goes to the Fermi level. Our own classical correction, for a charge and its mirror image with the calculated dipole, takes out the repulsion of the hole's periodic images. Charges are Bader's, from critic2, and count the hole's own. They're only a rough guide to a shift, since a hole makes its atom's basin swell, and the border between two atoms of one element moves easily. So a species' gain of Bader electrons overstates what the hole draws from the slab, most of all where its atom is bonded to the surface. A bond here is a distance within about 0.4 Å of the sum of two covalent radii.", "scale": "The calculation gives only differences, so each functional is made to match one measured line of each element, which no shift depends on: F 1s at 694.31 eV in HF gas (as given by Beach, 1985); C 1s at 290.84 eV in CH4 gas (as given by Wang and Chong, 2025); Ni 2p3/2 at 852.8 eV from the Fermi level in NiAl (as given by Hsu et al., 1988); Si 2p3/2 at 107.1 eV in SiH4 gas (our estimate from the 107.3 eV that Ozaki et al., 2016 give for Si 2p, which we take for the doublet's centre).", "known_errors": "Our lab check was on faces of metals, clean and with atoms or small molecules. r²SCAN missed 19 measured shifts of the substrate's own top atoms by 0.07 eV on average, or 20% of their mean size (RPBE by 0.06 eV and PBEsol by 0.06 eV), and by 0.1 at most, and had the right sign in 15 of the 15 of 0.2 eV or more. It missed 34 binding energies by 0.20 eV on average, or 0.05% (RPBE by 0.26 eV and PBEsol by 0.27 eV), and by 0.7 at most. In a change of those from one species or surface to another it missed by 0.29 eV, or 23% of the changes' mean size. That met our own marks. It had no case like this one, with such a species on this sort of substrate, so these values' errors may be larger. The scale of Ni is set in a metallic crystal, and carries over to other materials less well. On such scales r²SCAN's binding energies of gases were off from measurements by -0.1 to +0.1 eV for Sn, -1.2 to -0.3 eV for Ti, -1.1 to -0.3 eV for Cr, +0.3 to +0.4 eV for Fe and +0.2 to +0.9 eV for Co (at most 0.3%), and no other element was tested. A distance between such a line and another element's has that error too, and shifts between like compounds should be surer. On the molecules by which we chose the PAW files, r²SCAN's shifts differed on average from those of all-electron PySCF, whose whole core relaxes, by 0.03 eV for F (3%; 8 molecules; 0.01 eV in the final-state part alone), 0.05 eV for C (1%; 10 molecules; 0.03 eV in the final-state part alone), 0.08 eV for Ni (8%; 3 molecules; 0.23 eV in the final-state part alone) and 0.18 eV for Si (7%; 6 molecules; 0.11 eV in the final-state part alone). In tests on Al, Cu or Ru, a line moved by 0.02 eV on average and 0.07 at most with the holes twice as far apart, at the same coverage (6 holes, in PBEsol); by 0.01 eV on average and 0.02 at most with a finer k-mesh (6 holes, in PBEsol); by 0.04 eV on average and 0.14 at most with a cutoff of 600 eV and exact projectors (6 holes, in r²SCAN). At the top of a tall species the holes' distance moved one by 0.11 eV. No thicker slab of a metal was tested. No shift of a surface species from a free molecule was checked against measurements, and such a one also has the error of the face's vacuum level. The lines are for this coverage, and include the field of the species in the other cells. In three PBEsol tests outside metals, a quarter of the coverage moved a line by 0.14 to 0.37 eV, or 14 to 27% of the species' change to the vacuum level. A line also depends on its structure: bonds 0.02 Å shorter moved one molecule's Hf 4f by 0.22 eV.", "substrate": {"about": "Its own lines are of a hole in a supercell of 96 atoms of the bulk crystal, at the slab's calculated lattice. The scales' crystals have lattices of their own, so even a pure metal's line can differ a little from the one that sets its scale.", "binding_energy_eV": {"Ni 2p3/2": {"r²SCAN": 853.74, "RPBE": 853.68, "PBEsol": 853.66}, "Si 2p3/2": {"r²SCAN": 99.57, "RPBE": 99.68, "PBEsol": 99.77}}, "clean_face's_work_function_eV": {"r²SCAN": 4.72, "RPBE": 4.54, "PBEsol": 4.73}, "work_function_with_the_species_in_r²SCAN_eV": 5.66}, "lines": [{"line": "F 1s", "atom": "F1", "which_is": "F, bonded to Si of the surface", "atoms_like_it_with_itself": 1, "bond_lengths_ang": {"surface Si": [1.61]}, "height_over_the_clean_face's_outermost_heavy_atom_ang": 1.5, "binding_energy_eV": {"r²SCAN": 684.97, "RPBE": 684.91, "PBEsol": 684.99}, "shifts": [{"from": "free C4F6's F bonded to C (the mean of 4 such atoms, at 694.78 eV in r²SCAN)", "eV": {"r²SCAN": -5.09, "RPBE": -5.12, "PBEsol": -5.04}, "initial-state_part_in_r²SCAN_eV": -2.24, "final-state_part_in_r²SCAN_eV": -2.85}], "in_r²SCAN": {"bader_charge_without_and_with_the_hole_e": [-0.87, -0.09], "species'_gain_of_bader_electrons_with_the_hole": 0.31, "correction_for_the_hole's_images_already_included_eV": -0.01}}, {"line": "C 1s", "atom": "C2", "which_is": "C in C4F5, bonded to 2 C, and to Ni of the surface", "atoms_like_it_with_itself": 1, "bond_lengths_ang": {"C": [1.34, 1.5], "surface Ni": [1.97]}, "height_over_the_clean_face's_outermost_heavy_atom_ang": 1.6, "binding_energy_eV": {"r²SCAN": 283.1, "RPBE": 283.15, "PBEsol": 283.35}, "shifts": [{"from": "free C4F6's C bonded to 2 C and F", "eV": {"r²SCAN": -6.35, "RPBE": -6.16, "PBEsol": -6.02}, "initial-state_part_in_r²SCAN_eV": -3.02, "final-state_part_in_r²SCAN_eV": -3.33}], "in_r²SCAN": {"bader_charge_without_and_with_the_hole_e": [0.06, -1.1], "species'_gain_of_bader_electrons_with_the_hole": 0.72, "correction_for_the_hole's_images_already_included_eV": -0.03}}, {"line": "C 1s", "atom": "C3", "which_is": "C in C4F5, bonded to F and 2 C, and to Si of the surface", "atoms_like_it_with_itself": 1, "bond_lengths_ang": {"F": [1.4], "C": [1.5, 1.54], "surface Si": [1.98]}, "height_over_the_clean_face's_outermost_heavy_atom_ang": 1.6, "binding_energy_eV": {"r²SCAN": 285.73, "RPBE": 285.7, "PBEsol": 285.85}, "shifts": [{"from": "free C4F6's C bonded to 2 C and F", "eV": {"r²SCAN": -3.72, "RPBE": -3.61, "PBEsol": -3.51}, "initial-state_part_in_r²SCAN_eV": -0.71, "final-state_part_in_r²SCAN_eV": -3.01}], "in_r²SCAN": {"bader_charge_without_and_with_the_hole_e": [0.01, -0.64], "species'_gain_of_bader_electrons_with_the_hole": 0.67, "correction_for_the_hole's_images_already_included_eV": -0.02}}, {"line": "C 1s", "atom": "C4", "which_is": "C in C4F5, bonded to 2 F and C, and to Si of the surface", "atoms_like_it_with_itself": 1, "bond_lengths_ang": {"F": [1.36, 1.42], "C": [1.54], "surface Si": [1.97]}, "height_over_the_clean_face's_outermost_heavy_atom_ang": 1.7, "binding_energy_eV": {"r²SCAN": 287.65, "RPBE": 287.56, "PBEsol": 287.7}, "shifts": [{"from": "free C4F6's C bonded to 2 F and C", "eV": {"r²SCAN": -3.72, "RPBE": -3.62, "PBEsol": -3.53}, "initial-state_part_in_r²SCAN_eV": -1.11, "final-state_part_in_r²SCAN_eV": -2.61}], "in_r²SCAN": {"bader_charge_without_and_with_the_hole_e": [0.55, 0.0], "species'_gain_of_bader_electrons_with_the_hole": 0.61, "correction_for_the_hole's_images_already_included_eV": -0.02}}, {"line": "F 1s", "atom": "F5", "which_is": "F in C4F5, bonded to C", "atoms_like_it_with_itself": 1, "bond_lengths_ang": {"C": [1.4]}, "height_over_the_clean_face's_outermost_heavy_atom_ang": 2.8, "binding_energy_eV": {"r²SCAN": 684.97, "RPBE": 684.99, "PBEsol": 685.07}, "shifts": [{"from": "free C4F6's F bonded to C (the mean of 2 such atoms, at 693.71 eV in r²SCAN)", "eV": {"r²SCAN": -4.02, "RPBE": -3.99, "PBEsol": -3.9}, "initial-state_part_in_r²SCAN_eV": -1.46, "final-state_part_in_r²SCAN_eV": -2.56}], "in_r²SCAN": {"bader_charge_without_and_with_the_hole_e": [-0.65, 0.04], "species'_gain_of_bader_electrons_with_the_hole": 0.59, "correction_for_the_hole's_images_already_included_eV": -0.06}}, {"line": "F 1s", "atom": "F6", "which_is": "F in C4F5, bonded to C", "atoms_like_it_with_itself": 4, "bond_lengths_ang": {"C": [1.42]}, "height_over_the_clean_face's_outermost_heavy_atom_ang": 1.8, "binding_energy_eV": {"r²SCAN": 685.74, "RPBE": 685.68, "PBEsol": 685.78}, "shifts": [{"from": "free C4F6's F bonded to C (the mean of 4 such atoms, at 694.78 eV in r²SCAN)", "eV": {"r²SCAN": -4.32, "RPBE": -4.35, "PBEsol": -4.24}, "initial-state_part_in_r²SCAN_eV": -1.4, "final-state_part_in_r²SCAN_eV": -2.92}], "in_r²SCAN": {"bader_charge_without_and_with_the_hole_e": [-0.67, 0.01], "species'_gain_of_bader_electrons_with_the_hole": 0.48, "range_of_the_like_atoms'_initial-state_shifts_from_this_one_eV": [-0.28, 0.18], "correction_for_the_hole's_images_already_included_eV": -0.02}}, {"line": "C 1s", "atom": "C7", "which_is": "C in C4F5, bonded to 2 F and C", "atoms_like_it_with_itself": 1, "bond_lengths_ang": {"F": [1.31, 1.32], "C": [1.34]}, "height_over_the_clean_face's_outermost_heavy_atom_ang": 2.8, "binding_energy_eV": {"r²SCAN": 287.35, "RPBE": 287.22, "PBEsol": 287.37}, "shifts": [{"from": "free C4F6's C bonded to 2 F and C", "eV": {"r²SCAN": -4.03, "RPBE": -3.96, "PBEsol": -3.87}, "initial-state_part_in_r²SCAN_eV": -1.12, "final-state_part_in_r²SCAN_eV": -2.91}], "in_r²SCAN": {"bader_charge_without_and_with_the_hole_e": [0.98, 0.2], "species'_gain_of_bader_electrons_with_the_hole": 0.7, "correction_for_the_hole's_images_already_included_eV": -0.02}}, {"line": "Ni 2p3/2", "atom": "Ni8", "which_is": "surface Ni bonded to 4 Si, and to C of the species", "atoms_like_it_with_itself": 1, "bond_lengths_ang": {"Si": [2.22, 2.28, 2.29, 2.3], "species C": [1.97]}, "height_over_the_clean_face's_outermost_heavy_atom_ang": 0.1, "binding_energy_eV": {"r²SCAN": 853.27, "RPBE": 853.22, "PBEsol": 853.21}, "shifts": [{"from": "the substrate's own line", "eV": {"r²SCAN": -0.47, "RPBE": -0.46, "PBEsol": -0.46}, "initial-state_part_in_r²SCAN_eV": -0.41, "final-state_part_in_r²SCAN_eV": -0.06}], "in_r²SCAN": {"bader_charge_without_and_with_the_hole_e": [-0.29, 0.01], "correction_for_the_hole's_images_already_included_eV": 0.0}}, {"line": "Si 2p3/2", "atom": "Si9", "which_is": "surface Si bonded to 4 Ni and Si, and to C of the species", "atoms_like_it_with_itself": 2, "bond_lengths_ang": {"Ni": [2.3, 2.31, 2.35, 2.36], "Si": [2.54], "species C": [1.98]}, "height_over_the_clean_face's_outermost_heavy_atom_ang": 0.0, "binding_energy_eV": {"r²SCAN": 99.08, "RPBE": 99.19, "PBEsol": 99.3}, "shifts": [{"from": "the substrate's own line", "eV": {"r²SCAN": -0.49, "RPBE": -0.49, "PBEsol": -0.47}, "initial-state_part_in_r²SCAN_eV": -0.5, "final-state_part_in_r²SCAN_eV": 0.01}], "in_r²SCAN": {"bader_charge_without_and_with_the_hole_e": [0.95, -0.01], "correction_for_the_hole's_images_already_included_eV": 0.0}}, {"line": "Si 2p3/2", "atom": "Si10", "which_is": "surface Si bonded to 4 Ni and Si, and to F of the species", "atoms_like_it_with_itself": 1, "bond_lengths_ang": {"Ni": [2.22, 2.3, 2.44, 2.45], "Si": [2.57], "species F": [1.61]}, "height_over_the_clean_face's_outermost_heavy_atom_ang": 0.1, "binding_energy_eV": {"r²SCAN": 100.19, "RPBE": 100.24, "PBEsol": 100.32}, "shifts": [{"from": "the substrate's own line", "eV": {"r²SCAN": 0.62, "RPBE": 0.57, "PBEsol": 0.55}, "initial-state_part_in_r²SCAN_eV": 0.35, "final-state_part_in_r²SCAN_eV": 0.27}], "in_r²SCAN": {"bader_charge_without_and_with_the_hole_e": [1.25, 0.58], "correction_for_the_hole's_images_already_included_eV": 0.0}}], "agreement_of_the_functionals": {"shifts_whose_sign_they_agree_on": 10, "shifts_whose_sign_they_disagree_on": 0, "their_mean_span": "0.13 eV, or 4% of the shifts' mean size"}, "clean_face's_top_atoms'_binding_energies_in_r²SCAN_eV": ["Si bonded to 4 Ni and Si, 0.0 Å deep: 98.99", "Ni bonded to 4 Si, 0.0 Å deep: 852.90", "Si bonded to 5 Ni, 0.0 Å deep: 99.49", "Ni bonded to 5 Si, 0.1 Å deep: 852.82", "Ni bonded to 6 Si, 1.4 Å deep: 853.49", "Si bonded to 6 Ni and Si, 1.7 Å deep: 99.35", "Ni bonded to 6 Si, 2.0 Å deep: 853.55"], "structure": {"about": "In Å, with z along the outward normal. The atoms with lines are numbered, and the rest of the species and the slab's nearest atoms follow.", "cell_ang": [[10.179, 0.0, 0.0], [0.0, 11.095, 0.0], [0.0, 0.0, 21.0]], "atoms": ["F1 0.00 0.00 0.00", "C2 -2.61 -1.01 0.18", "C3 -3.30 0.32 0.19", "C4 -4.83 0.15 0.22", "F5 -2.95 1.10 1.30", "F6 -5.38 1.44 0.34", "C7 -2.29 -1.58 1.35", "Ni8 -2.25 -2.13 -1.40", "Si9 -3.05 1.43 -1.43", "Si10 -0.48 -0.79 -1.32", "F -5.21 -0.49 1.36", "F -1.62 -2.72 1.45", "F -2.55 -1.14 2.56", "Si -5.53 -0.73 -1.39", "Si -3.73 -1.49 -3.00", "Si -1.26 -3.33 -3.08", "Ni -4.77 2.97 -1.46", "Ni 0.39 -2.90 -1.62", "Si -2.98 -4.31 -1.51", "Ni -2.21 3.58 -1.61", "Ni -2.04 0.04 -3.03", "Ni -4.60 0.69 -3.04", "Ni 0.47 0.68 -3.01", "Si -1.19 2.19 -2.99", "Si 1.36 -1.46 -2.98", "Ni -4.76 -2.91 -1.58", "Si 2.07 1.59 -1.53", "Si -3.81 4.09 -3.09", "Si -3.02 1.26 -4.73", "Ni -2.17 -2.01 -4.75", "Ni 0.33 2.96 -1.53", "Si -0.47 -0.52 -4.73", "Ni 2.90 3.69 -1.61", "Si -6.22 2.26 -3.02"]}, "run_times": ["the ground state of a slab in VASP, in PBEsol and then RPBE and then r²SCAN (90 atoms): 2,078 s on 16 vCPUs (AMD EPYC).", "a core hole of a slab in VASP, in PBEsol and then RPBE and then r²SCAN, 10 runs (90 atoms): 1,175 to 2,820 s each on 16 vCPUs (AMD EPYC, Intel Xeon)."]}